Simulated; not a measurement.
{"formula": "Mn9Fe4O24", "space_group": "Cm", "property": "band gap", "method": {"name": "HSE06, without phonons or spin–orbit coupling", "program": "dft", "known_error": "In our tests on 44 magnetic insulators of 3d metals, HSE06 missed the measured gap, mostly an edge of absorption, by 0.7 eV on average, and was usually too wide."}, "notes": ["The remaining notes are on the crystal's structure and ground state.", "r²SCAN+U can choose the wrong magnetic order, or give one to a crystal that really has none."], "structure": {"cell": {"a": 25.131, "b": 5.799, "c": 5.784, "beta": 102.94}, "sites": [["Mn", "2a", 0, 0, 0], ["Mn", "2a", 0.0004, 0, 0.499], ["Mn", "2a", 0.3325, 0, 0.8289], ["Mn", "2a", 0.6623, 0, 0.6606], ["Mn", "2a", 0.6628, 0, 0.1566], ["Mn", "4b", 0.0819, 0.2494, 0.3289], ["Mn", "4b", 0.4194, 0.2484, 0.6693], ["Fe", "2a", 0.3372, 0, 0.307], ["Fe", "2a", 0.7909, 0, 0.5388], ["Fe", "4b", 0.2477, 0.2376, 0.9923], ["O", "2a", 0.0776, 0, 0.1081], ["O", "2a", 0.0778, 0, 0.542], ["O", "2a", 0.2559, 0, 0.2296], ["O", "2a", 0.2573, 0, 0.7584], ["O", "2a", 0.412, 0, 0.8736], ["O", "2a", 0.417, 0, 0.4571], ["O", "2a", 0.5856, 0, 0.5505], ["O", "2a", 0.5861, 0, 0.1151], ["O", "2a", 0.743, 0, 0.7443], ["O", "2a", 0.7447, 0, 0.2322], ["O", "2a", 0.9234, 0, 0.4563], ["O", "2a", 0.9231, 0, 0.8905], ["O", "4b", 0.0043, 0.2166, 0.2539], ["O", "4b", 0.1587, 0.2829, 0.4045], ["O", "4b", 0.1669, 0.29, 0.9125], ["O", "4b", 0.3309, 0.2243, 0.0483], ["O", "4b", 0.3391, 0.2391, 0.5821], ["O", "4b", 0.4961, 0.2822, 0.7466]], "relaxed_in": "r²SCAN+U (U = 1.7 eV on Mn and 2.5 eV on Fe)", "starting_structure": "a calculated one from the Alexandria database"}, "values": {"band_gap_eV": 2.37, "gap_type": "direct", "valence_top_at": "Γ", "conduction_bottom_at": "Γ", "least_direct_gap_eV": 2.37, "sizes_of_the_largest_moments_within_atomic_spheres_μB": {"Fe": 3.95, "Mn": 2.71, "O": 0.46}}, "ground_state": {"method": "r²SCAN+U", "program": "dft", "energy_above_hull_meV_per_atom": 99, "band_gap_eV": 1.39, "magnetic_order": "ferrimagnetic"}, "notes_on_the_results": {"notes": ["Both edges belong to the minority spin."]}, "run_times": {"this_property": ["HSE06 single point with band energies (37 atoms, 20 k-points, bands at 4 k-points, spin-polarised): 3.9 min on 16 vCPUs (Intel Xeon)."]}}